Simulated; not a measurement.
{"formula": "VMnIrAl", "space_group": "F-43m", "property": "Mössbauer parameters", "of": {"nucleus": "193Ir"}, "method": {"name": "r²SCAN", "program": "dft", "known_error": "In our tests its isomer shifts missed 7 measured ones by 0.12 mm/s on average, of a range of 2.5, but none was in an alloy."}, "notes": ["The parameters are for atoms at rest. They are calculated with harder PAW data than usual. Velocities are for the γ ray of 73 keV.", "The isomer shift is against Ir metal, from the density at the nucleus by a straight line that is fitted to the measured shifts of 7 sites. So few sites make the known error itself unsure, and five of them are complex ions, which we calculated in salts of our own choice.", "The values leave out spin–orbit coupling."], "structure": {"cell": {"a": 5.878}, "sites": [["V", "4a", 0, 0, 0], ["Mn", "4c", 0.25, 0.25, 0.25], ["Ir", "4d", 0.75, 0.75, 0.75], ["Al", "4b", 0.5, 0.5, 0.5]], "relaxed_in": "r²SCAN", "starting_structure": "a calculated one from the Open Quantum Materials Database"}, "values": {"sites": {"Ir": {"isomer_shift_mm_per_s": 1.1, "quadrupole_splitting_mm_per_s": 0}}}, "ground_state": {"method": "r²SCAN", "program": "dft", "energy_above_hull_meV_per_atom": 51, "magnetic_order": "none"}, "notes_on_the_results": {"notes": ["By Löwdin's projections, Ir's d orbitals hold 8.02 electrons. These counts move charge from anions to cations, so they compare only between sites with like neighbours, and to about 0.03 electron."]}, "run_times": {"this_property": ["r²SCAN single point with electric field gradients, 2 runs (4 atoms, 800 eV cutoff): 66 s (20×20×20 k-mesh) and 2.1 min (27×27×27 k-mesh) on 4 vCPUs (AMD EPYC).", "r²SCAN single point (4 atoms, 16×16×16 k-mesh): 8 s on 4 vCPUs (AMD EPYC).", "Together these used 13 vCPU-minutes."]}}